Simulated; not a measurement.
{"formula": "K2Tb2US6", "space_group": "C2/m", "property": "refractive index and optical absorption", "method": {"name": "r²SCAN+rVV10 by independent particles, moved to HSE06's gap, without excitons, local fields, phonons or spin–orbit coupling", "program": "our DFT code", "known_error": "We have no test on magnets or with 4f electrons held in the core, and in our tests on 54 other crystals with direct gaps over 1.2 eV, it missed the refractive index measured below the gap by 3% on average."}, "notes": ["Spin–orbit coupling, which is left out, splits a partly filled f shell, and may change the gap and this spectrum markedly.", "The onsets share the error of HSE06's gap. We have no test on such magnets, and in our tests on four magnetic dioxides of actinides HSE06 missed the measured gap by 0.3 eV on average.", "The remaining notes are on the crystal's structure and ground state.", "Tb is calculated as trivalent, with its 4f electrons held in the core, so their moment and levels are left out. Its PAW file is pslibrary's, regenerated with an added f projector that was set by agreement with VASP.", "A partly filled 5f shell has several states in r²SCAN, and a calculation can end in one that is up to 0.1 eV per atom above the lowest, with another gap and another ranking of the magnetic orders.", "The ground state's moments on uranium are the spins alone, without the orbital moments that spin–orbit coupling brings. The real moments on uranium, and their order, may be quite different, or they may vanish.", "r²SCAN puts the filled 5f levels of uranium too high and the empty ones too low, so the real gap may be much wider than r²SCAN's.", "The ground state's values with spin–orbit coupling are our DFT code's without it, plus the changes that VASP finds in r²SCAN, since our DFT code can't add it with our PAW files that hold 4f electrons in the core.", "r²SCAN+rVV10 can choose the wrong magnetic order, or give one to a crystal that really has none."], "caution": "The crystal's structure or ground state is in some doubt; see the notes after the results.", "values": {"refractive_index_at_long_wavelengths": 2.06, "electronic_permittivity": 4.26, "refractive_index_at_589_nm": 2.14, "refractive_index_at_589_nm_by_polarisation": {"perpendicular to the ab plane": 2.01, "along a": 2.19, "along b": 2.2}, "birefringence_at_long_wavelengths": 0.158, "birefringence_at_589_nm": 0.188, "abbe_number": 19, "onset_of_direct_absorption_at_1_per_μm_eV": 2.9, "onset_above_band_gap_eV": 0.09, "onset_of_direct_absorption_at_10_per_μm_eV": 4.53, "direct_absorption_at_589_nm_per_μm": 0, "efficiency_of_an_ideal_solar_cell_0.5_μm_thick_by_direct_absorption_percent": 3.5}, "structure": {"cell": {"a": 6.954, "b": 12.065, "c": 7.727, "beta": 107.68}, "sites": [["K", "4g", 0, 0.1685, 0], ["Tb", "4h", 0, 0.3336, 0.5], ["U", "2c", 0, 0, 0.5], ["S", "4i", 0.2599, 0, 0.301], ["S", "8j", 0.2308, 0.1659, 0.6995]], "relaxed_in": "r²SCAN+rVV10", "starting_structure": "a calculated one from the Alexandria database"}, "ground_state": {"method": "r²SCAN+rVV10", "program": "our DFT code", "energy_above_hull_meV_per_atom": 21, "magnetic_order_without_4f_moments": "antiferromagnetic"}, "notes_on_the_results": {"notes": ["Every transition is moved up by 1.85 eV, which makes the least direct gap 2.82 eV, as in HSE06. That is also its band gap, to within 0.02 eV.", "The transition across r²SCAN+rVV10's least direct gap is forbidden or nearly so: its Kane energy 2|p|²/m is under 0.01 eV. The first transition at that point whose mean Kane energy is 1 eV or more lies 2.48 eV higher.", "Some polarisation reaches 1 per μm at 2.83 eV, and at 3.50 eV all of them do, a spread of 0.67 eV. The first polarisation lies nearly perpendicular to the ac plane and the last at 45° from c, 83° apart. In between, the strongest absorption falls back to 0.32 per μm, at 3.17 eV.", "Up to 10 eV, the mean ε₂, smoothed by 0.1 eV, has peaks of 0.73 at 3.7 eV, 5.6 at 5.7 eV and 7.3 at 9.1 eV.", "Sunlight (AM1.5G) offers 3.0 mA/cm² above the band gap of 2.81 eV, of which a film 500 nm thick on a mirror, with no reflection at its front, absorbs 1.5. With only the radiative loss of a perfect absorber with that gap, a film's efficiency would be 3.5%. That is as uncertain as the absorption near the edge.", "The shift exceeds the gap that it corrects, so the strength of the absorption near the edge is uncertain. Where that absorption is strong, the index is uncertain too, even at long wavelengths. In a magnet one shift for all transitions is crude, and those within an ion's own shell, which colour many such crystals, are missing. Its magnetic order, with its orbitals, has less symmetry than the given structure, and so adds to any difference between polarisations. Domains, or warmth, would average that part out. With uranium, spin–orbit coupling could lower the edge by anything from almost nothing to about 1.2 eV, and no value from this spectrum is corrected for that. If p, d or f levels of uranium form a band edge, spin–orbit coupling mixes them, which can brighten a weak or forbidden transition, though not one that parity forbids, and can shrink the spread between polarisations. The 4f electrons of Tb are held in the core, so every transition from or to them is missing, and the real crystal can absorb light below these onsets. r²SCAN+rVV10 misplaces the f levels of uranium, so the transitions from or to them are unreliable.", "The remaining notes are on the crystal's structure and ground state.", "In its magnetic order, a distortion strains the crystal by up to 0.3%, which is averaged out in the structure that is given."]}, "run_times": {"this_property": ["Our DFT code, HSE06 single point with band energies, with its SCF unconverged, 2 runs (22 atoms, 18 k-points, bands at 7 k-points, spin-polarised): 1.9 to 2.4 min each on 32 vCPUs.", "Our DFT code, PBEsol+U single point, with its SCF unconverged (22 atoms, 6 k-points, spin-polarised): 1.9 min on 4 vCPUs (Intel Xeon).", "Our DFT code, PBEsol+U single point, 2 runs (22 atoms, 6 k-points, spin-polarised): 23 s to 8.8 min each on 4 vCPUs (Intel Xeon).", "Our DFT code, PBEsol+U search for the lowest filling of the orbitals (22 atoms, 6 k-points, spin-polarised, light settings): 7.4 min on 4 vCPUs (Intel Xeon).", "Our DFT code, HSE06 single point with band energies (22 atoms, 18 k-points, bands at 7 k-points, spin-polarised): 28 min on 32 vCPUs (AMD EPYC).", "Our DFT code, r²SCAN+rVV10 single point with independent-particle optics, with its SCF unconverged (22 atoms, 72 k-points, 154 empty bands, spin-polarised): 5.8 min on 16 vCPUs (Intel Xeon).", "Our DFT code, r²SCAN+rVV10 single point with independent-particle optics (22 atoms, 72 k-points, 154 empty bands, k·p interpolation between the k-points, spin-polarised): 22 min on 32 vCPUs (Intel Xeon).", "Our DFT code, r²SCAN+rVV10 single point with independent-particle optics (22 atoms, 72 k-points, 1 k-point for the optics, 78 empty bands, spin-polarised): 11 min on 16 vCPUs (Intel Xeon).", "Together these used 35 vCPU-hours."]}}